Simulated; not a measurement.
{"formula": "Ti2SnP", "space_group": "R3m", "property": "relaxed structure and formation energy", "method": {"name": "r²SCAN", "program": "dft", "known_error": "On compounds other than oxides and halides in our tests, it missed measured formation enthalpies by 0.06 eV per atom and volumes by 1.6% on average. Its competing phases and elements may have used any of our builds. Put on one zero, their energies agreed within 0.13 meV per atom in nine of ten, but about one magnetic run in fifty ended in another state."}, "notes": ["A learned potential took the relaxation's first steps, and DFT finished it. No distortion of lower symmetry was looked for, except any that an order of spins or orbitals brings, so the crystal may be unstable against one.", "The values with spin–orbit coupling rest on a further run, with no atom moved. All the others leave it out.", "The hull is built from a list of measured and predicted phases of these elements, in the same method. Most of those were relaxed by a learned potential and then loosely by DFT, which in a few left the potential's cell as it was.", "In our tests the cohesive energies of 22 transition metals missed by 0.4 eV per atom on average, and a compound carries its elements' errors in proportion.", "The states at the Fermi level are averaged over about 0.1 eV.", "A label such as Ti1 counts that element's sites, in the structure's order.", "Our list of phases has no other structure of this formula, so none was compared.", "r²SCAN puts grey tin, the reference for Sn, about 0.1 eV per atom too far below white tin, the metal (against the real difference in Mehl et al., arXiv:2010.07168). So a metal's formation energy can be about 0.1 eV too high for each Sn atom, as our fit to measured intermetallics also finds, with a wide scatter. That changes its energy above the hull only where elemental Sn is a competing phase."], "structure": {"cell": {"a": 3.428, "c": 21.216}, "sites": [["Ti", "3a", 0, 0, 0], ["Ti", "3a", 0, 0, 0.2049], ["Sn", "3a", 0, 0, 0.4344], ["P", "3a", 0, 0, 0.6028]], "relaxed_in": "r²SCAN", "before_relaxation": {"source": "a calculated one from the Alexandria database", "space_group": "R3m", "cell": {"a": 3.432, "c": 21.314}, "sites": [["Ti", "3a", 0, 0, 0], ["Ti", "3a", 0, 0, 0.2048], ["Sn", "3a", 0, 0, 0.4346], ["P", "3a", 0, 0, 0.6027]]}}, "values": {"formation_energy_eV_per_atom": -0.812, "energy_above_hull_meV_per_atom": 85, "cohesive_energy_eV_per_atom": 4.82, "band_gap_eV": 0.0, "states_at_fermi_level_per_eV_per_atom": 0.67, "unenhanced_sommerfeld_coefficient_mJ_per_K2_per_mol_of_atoms": 1.59, "density_g_per_cm3": 5.66, "volume_Å3_per_atom": 18.0, "magnetic_order": "none", "formation_energy_with_spin_orbit_eV_per_atom": -0.812, "band_gap_with_spin_orbit_eV": 0.0, "states_at_fermi_level_with_spin_orbit_per_eV_per_atom": 0.67, "dimensions_of_bonding": 3, "is_polar": true, "nearest_neighbours_Å": {"Ti–P": 2.4, "Ti–Sn": 2.92}, "neighbours": {"Ti1": "3 P at 2.40 Å, 3 Sn at 2.92 Å and 9 Ti (3 at 3.37 and 6 at 3.43 Å)", "Ti2": "3 P at 2.41 Å, 3 Sn at 2.96 Å and 9 Ti (3 at 3.37 and 6 at 3.43 Å)", "Sn": "6 Ti (3 at 2.92 and 3 at 2.96 Å) and 6 Sn at 3.43 Å", "P": "6 Ti (3 at 2.40 and 3 at 2.41 Å) [PTi₆ octahedron]"}, "lowest_mixture_of_other_formulas": [{"formula": "Ti3P2", "space_group": "Pnma", "share_of_atoms": 0.536, "formation_energy_eV_per_atom": -1.274, "structure_is_by_analogy": true}, {"formula": "Ti5Sn3P", "space_group": "P6_3/mcm", "share_of_atoms": 0.321, "formation_energy_eV_per_atom": -0.665, "structure_is_by_analogy": true}, {"formula": "Sn", "share_of_atoms": 0.143}], "energy_above_that_mixture_meV_per_atom": 85}, "notes_on_the_results": {"notes": ["Through its 3 P, each Ti shares edges with 3 Ti, and corners with 9 Ti (Ti–P–Ti 91 to 180°). That count leaves out Sn.", "The formation energy is relative to ω-Ti (lower in r²SCAN than its usual form), grey Sn and black P (measured enthalpies usually start from red P or else from white P, which lies higher).", "No lower state came from starting with parallel or opposed spins."]}, "run_times": {"relaxation_and_ground_state": ["The learned potential PET-MAD, first guess at the structure, which DFT may not use (4 atoms): 10 s on 4 vCPUs (AMD EPYC).", "r²SCAN single point, 10 runs: from 7 s (4 atoms, 400 k-points, light settings) to 20 s (8 atoms, 200 k-points, spin-polarised, light settings) on 4 vCPUs (AMD EPYC), summing to 2.0 min.", "r²SCAN relaxation (4 atoms, 578 k-points, 6 steps): 14 s on 4 vCPUs (AMD EPYC).", "r²SCAN relaxation (4 atoms, 3,200 k-points, 4 steps): 15 s on 16 vCPUs (AMD EPYC).", "r²SCAN single point with band energies (4 atoms, 722 k-points, bands at 319 k-points): 18 s on 4 vCPUs (AMD EPYC).", "r²SCAN single point with density of states (4 atoms, 2,646 k-points): 22 s on 4 vCPUs (AMD EPYC).", "r²SCAN+SOC single point with density of states (4 atoms, 2,646 k-points): 27 s on 16 vCPUs (AMD EPYC).", "Together these used 23 vCPU-minutes."]}}